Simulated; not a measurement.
{"formula": "Pt2PdIn", "space_group": "I-4m2", "property": "plasma frequency and Fermi velocity", "method": {"name": "r²SCAN", "program": "The DFT code and BoltzTraP2 26.3.1", "known_error": "In our tests on 28 metals, its plasma frequencies missed the measured ones by 13% in the median and were mostly too high, most of all in the magnets Fe and FeSn, at 1.7 and 2.6 times the measured."}, "notes": ["BoltzTraP2 interpolated the bands from 725 irreducible k-points. The sums over the Fermi surface are at 300 K, without spin–orbit coupling. The plasma frequency is Drude's, unscreened. All electrons are taken to have one mean free path λ, which isn't calculated. Correlations that make electrons heavier are left out."], "caution": "The crystal's structure or ground state is in some doubt; see the notes after the results.", "values": {"plasma_frequency_eV": 5.09, "rms_fermi_velocity_1e5_m_per_s": 5.58, "resistivity_times_mean_free_path_1e-16_ohm_m2": 11.8, "lowest_plasma_frequency_eV": 4.5, "highest_plasma_frequency_eV": 6.08, "resistivity_times_mean_free_path_along_best_axis_1e-16_ohm_m2": 8.15, "resistivity_times_mean_free_path_along_worst_axis_1e-16_ohm_m2": 15.3}, "structure": {"cell": {"a": 4.13, "c": 7.603}, "sites": [["Pt", "2a", 0, 0, 0], ["Pt", "2c", 0, 0.5, 0.25], ["Pd", "2b", 0, 0, 0.5], ["In", "2d", 0, 0.5, 0.75]], "relaxed_in": "r²SCAN", "starting_structure": "a calculated one from the Alexandria database"}, "ground_state": {"method": "r²SCAN", "program": "dft", "energy_above_hull_meV_per_atom": 42, "magnetic_order": "none"}, "notes_on_the_results": {"notes": ["The plasma frequency is 4.50 eV in the ab plane and 6.08 along c, with a root mean square of 5.09. On their own k-mesh, these sums have 0.52 states per eV and atom at the Fermi level.", "The resistivity times λ is 15.3 × 10⁻¹⁶ Ω m² in the ab plane and 8.15 along c, with a harmonic mean of 11.8.", "The remaining notes are on the crystal's structure and ground state.", "Another structure of this formula, one from Alexandria in space group P4/mmm, lies 37 meV per atom below the crystal."]}, "run_times": {"this_property": ["r²SCAN single point with band energies, 5 runs (4 atoms, 800 k-points): from 12 s (bands at 114 k-points) to 45 s (bands at 725 k-points) on 4 vCPUs (Intel Xeon), summing to 2.4 min.", "BoltzTraP2, band interpolation and Boltzmann transport, 3 runs (4 atoms, 6 bands): from 13 s (114 irreducible k-points) to 18 s (725 irreducible k-points) on 4 vCPUs (AMD EPYC), summing to 44 s.", "Together these used 12 vCPU-minutes."]}}